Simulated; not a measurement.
{"title": "Infrared bands before and after a step. First ligand exchange, on amorphous Si₃N₄ with 4.3 NH₂ and 4.3 NH per nm²: HfCl₄ binds at N–H and loses Cl as HCl", "sort": "first ligand exchange", "process": "Steps of this sort occur in a precursor's half-cycle of atomic layer deposition. These molecules and this surface are one of many combinations that were calculated for comparison, and need not be a working process.", "equation": "N–H* + HfCl₄ → N–HfCl₃* + HCl", "notation": "A star marks what is bound to the surface.", "surface": "amorphous Si₃N₄ with 4.3 NH₂ and 4.3 NH per nm²", "molecules": ["HfCl₄, hafnium tetrachloride", "HCl, hydrogen chloride"], "series": [{"series": "on several surfaces: HfCl₄ binds at X–H and loses Cl as HCl", "what_changes": "the surface", "here": "amorphous Si₃N₄ with 4.3 NH₂ and 4.3 NH per nm²"}, {"series": "on amorphous Si₃N₄ with 4.3 NH₂ and 4.3 NH per nm²: MCl₄ binds at N–H and loses Cl as HCl", "what_changes": "the central atom M", "here": "Hf"}, {"series": "on amorphous Si₃N₄ with 4.3 NH₂ and 4.3 NH per nm²: HfL₄ binds at N–H and loses L as HL", "what_changes": "the ligand L", "here": "Cl"}], "method": {"structures": "The slab was cut from a glass that learned NEP potentials quenched from the melt, and that r²SCAN+rVV10 relaxed to zero stress. Its lower part is held, and the cut bonds there are capped with H. The learned PET-MAD-S 1.6 annealed both the glass and the slab's top, and r²SCAN+rVV10 then chose among several forms. This is one patch of 1.2 nm² of one glass, whose sites differ from each other and from other patches'. Its top has tetrahedra that share an edge, which may be unusually reactive. A learned potential (or in a few steps a rule) proposed the step's product, and r²SCAN+rVV10 in our DFT code relaxed it and the surface before the step. Lower forms may exist. The periodic cell is 10.73 by 10.87 Å at 87°, with about 10 Å of vacuum along z. For this record each method relaxed all but the 39 held atoms again, in that same cell, by our quasi-Newton optimiser on VASP's forces, to 0.015 eV/Å unless a doubt says otherwise.", "dft": "Plane-wave PAW DFT in VASP 6.6.1, with a cutoff of 520 eV, the Γ point alone, Gaussian smearing of 0.01 eV, a dipole correction, and no spin unless a note says so. A value is r²SCAN+rVV10's unless it names another method.", "vibrations": "Each method's force constants are from central differences of its forces, at ±0.03 Å, or ±0.015 Å for an H on C, N, O, F or another H. Only the atoms whose positions are listed move: the added and the reacting groups, some other groups whose bond to H the step stretches, shortens or turns, and some of the atoms that hold them. The others are held in place, and atoms that a translation of the slab relates share their constants.", "bands": "A band gathers nearby modes with one assignment, and gives their summed intensity and their mean wavenumber, weighted by the intensities of r²SCAN+rVV10's modes. Another method's modes, and those with every moving H replaced by D, are matched by overlap, and left out where that is poor. Modes under 300 cm⁻¹ aren't given, nor the slab's own, nor most that are dark because like groups move out of phase. A band's coupling is the kinetic energy that the held neighbours would have as free masses, as a share of its own. It's stated from 4%, where the band is less sure, and the band is left out from 8%, or from 30% for a ligand's own motion. Some that are given still lie among the slab's own phonons, and would mix with them.", "assignments": "Our code makes the assignments, by each bond's share of the potential energy and the bends' kinetic energies. Shares are rough for bends, and for bonds in a ring or a bridge, so a name with a share under half is unsure too. “On” lists a group's bonded neighbours, and a dash says nothing of a bond's order. Symmetric and antisymmetric compare a bridge's bonds to like atoms, and otherwise the like bonds of the atom that is named first. A skeletal bend changes the directions of the named atom's bonds to heavy atoms. Its share is scaled down above 1100 cm⁻¹, where such motion is mostly recoil. A group is called hydrogen-bonded if its H points towards a C, N, O or F within 2.2 Å, and weakly so within 2.6 Å. Those limits are 2.3 and 2.9 Å for a heavier chalcogen or halogen, and 1.8 and 2.05 Å for a hydride. A force constant is the Cartesian one between the bond's two atoms, along the bond, and not a valence one.", "intensities": "An intensity is the usual double-harmonic one, per mole of cells, for only the named directions of the field. The normal one is from the slope of the whole cell's dipole, so it includes the slab's screening, and is that for a field in the vacuum. That slope is found from the forces in fields of ±0.1 V/Å in PBEsol, and otherwise from the displacements. The in-plane one sums both directions, from PBEsol's Born charges by perturbation theory, with no dipole correction. These are rough on so few k-points, and what their sum misses zero by is taken off the slab's own heavy atoms. ", "anharmonicity": "“With anharmonicity” is an estimate for stretches of H, which takes each bond as a Morse oscillator whose exponent is from DFT's forces at ±0.06 Å, with one exponent for all of a carbon's H. It's rough for hydrogen-bonded groups."}, "known_errors": ["Against 27 measured bands of groups on oxides and nitrides, mostly as powders or films, r²SCAN+rVV10's wavenumbers (with anharmonicity for stretches of H, and otherwise harmonic) are a median 1.5% off, or 27 cm⁻¹, with 11 too high. 25 are within 6%, and the worst is 9% off. Of 24 differences of 20 cm⁻¹ or more between like bands, 19 have the right sign, and their median error is 60%. 2 more measured bands couldn't be matched with a calculated one. 1 hadn't finished, and couldn't turn the verdict. That missed our marks, which were a median of 2.5%, nine in ten within 6%, four signs in five, and differences to 50%.", "Intensities weren't checked on surfaces. In 21 measured bands of 8 small gases, r²SCAN+rVV10's are a median 18% off, and lie between 0.7 and 1.6 times the measured ones, which are themselves unsure by 10 to 20%.", "The former's intensities of over 10 km/mol changed by a median of under 1% (at most 87%).", "The former's intensities of over 10 km/mol changed by a median 3% (at most 25%).", "Wavenumbers are unscaled, and are for this one structure at rest, with its periodic images moving in phase. Overtones, Fermi resonances, line widths, temperature, other conformers and sites, and coupling to groups that are held are all left out."], "before_the_step": {"moving_atoms": "Si₄N₅H₈", "modes_given": "22 of 51", "bands": [{"assignment": "antisymmetric N–H stretch of hydrogen-bonded NH₂ on Si", "at": "N94", "modes": 1, "harmonic_per_cm": {"r²SCAN+rVV10": 3643, "rev-vdW-DF2": 3533, "PBEsol": 3540}, "with_anharmonicity_per_cm": 3483, "harmonic_with_D_per_cm": 2690, "normal_intensity_km_per_mol": {"r²SCAN+rVV10": 1.1, "rev-vdW-DF2": 0.9, "PBEsol": 2.4}, "bond_Å": {"r²SCAN+rVV10": 1.007, "rev-vdW-DF2": 1.017, "PBEsol": 1.019}, "force_constant_eV_per_Å2": 43.2, "hydrogen_bond": "2.13 Å from H to N"}, {"assignment": "antisymmetric N–H stretch of NH₂ on Si", "at": "N97", "modes": 1, "harmonic_per_cm": {"r²SCAN+rVV10": 3603, "rev-vdW-DF2": 3500, "PBEsol": 3507}, "with_anharmonicity_per_cm": 3444, "harmonic_with_D_per_cm": 2656, "bond_Å": {"r²SCAN+rVV10": 1.011, "rev-vdW-DF2": 1.02, "PBEsol": 1.022}, "force_constant_eV_per_Å2": 41.9}, {"assignment": "antisymmetric N–H stretch of NH₂ on Si", "at": "N103", "modes": 1, "harmonic_per_cm": {"r²SCAN+rVV10": 3557, "rev-vdW-DF2": 3451, "PBEsol": 3478}, "with_anharmonicity_per_cm": 3401, "harmonic_with_D_per_cm": 2618, "normal_intensity_km_per_mol": {"r²SCAN+rVV10": 0.7, "rev-vdW-DF2": 0.6, "PBEsol": 0.9}, "bond_Å": {"r²SCAN+rVV10": 1.015, "rev-vdW-DF2": 1.024, "PBEsol": 1.025}, "force_constant_eV_per_Å2": 40.8}, {"assignment": "symmetric N–H stretch of hydrogen-bonded NH₂ on Si", "at": "N94", "share_percent": 50, "mixed_with": "antisymmetric N–H stretch of weakly hydrogen-bonded NH₂ on Si (50%)", "modes": 1, "harmonic_per_cm": {"r²SCAN+rVV10": 3519, "rev-vdW-DF2": 3411}, "with_anharmonicity_per_cm": 3357, "normal_intensity_km_per_mol": {"r²SCAN+rVV10": 0.2, "rev-vdW-DF2": 0.6}, "bond_Å": {"r²SCAN+rVV10": 1.008, "rev-vdW-DF2": 1.018, "PBEsol": 1.021}, "force_constant_eV_per_Å2": 42.7, "hydrogen_bond": "2.13 Å from H to N"}, {"assignment": "antisymmetric N–H stretch of weakly hydrogen-bonded NH₂ on Si", "at": "N91", "share_percent": 50, "mixed_with": "symmetric N–H stretch of hydrogen-bonded NH₂ on Si (50%)", "modes": 1, "harmonic_per_cm": {"r²SCAN+rVV10": 3517, "rev-vdW-DF2": 3408}, "with_anharmonicity_per_cm": 3354, "bond_Å": {"r²SCAN+rVV10": 1.016, "rev-vdW-DF2": 1.026, "PBEsol": 1.029}, "force_constant_eV_per_Å2": 39.9, "hydrogen_bond": "2.34 Å from H to N"}, {"assignment": "symmetric N–H stretch of NH₂ on Si", "at": "N97 N103", "modes": 2, "harmonic_per_cm": {"r²SCAN+rVV10": 3486, "rev-vdW-DF2": 3384, "PBEsol": 3397}, "range_per_cm": [3476, 3501], "with_anharmonicity_per_cm": 3328, "harmonic_with_D_per_cm": 2520, "bond_Å": {"r²SCAN+rVV10": 1.013, "rev-vdW-DF2": 1.022, "PBEsol": 1.024}, "force_constant_eV_per_Å2": 41.3}, {"assignment": "symmetric N–H stretch of weakly hydrogen-bonded NH₂ on Si", "at": "N91", "modes": 1, "harmonic_per_cm": {"r²SCAN+rVV10": 3442, "rev-vdW-DF2": 3337, "PBEsol": 3313}, "with_anharmonicity_per_cm": 3282, "harmonic_with_D_per_cm": 2490, "bond_Å": {"r²SCAN+rVV10": 1.017, "rev-vdW-DF2": 1.026, "PBEsol": 1.03}, "force_constant_eV_per_Å2": 39.7, "hydrogen_bond": "2.34 Å from H to N"}, {"assignment": "scissor of NH₂ on Si", "at": "N91 N94 N97 N103", "modes": 4, "harmonic_per_cm": {"r²SCAN+rVV10": 1551, "rev-vdW-DF2": 1506, "PBEsol": 1481}, "range_per_cm": [1529, 1594], "by_field_per_cm": {"normal": 1566, "in_plane": 1539}, "harmonic_with_D_per_cm": 1162}, {"assignment": "rock of NH₂ on Si", "at": "N91", "share_percent": 76, "mixed_with": "motion of the slab's own bonds (20%)", "modes": 1, "harmonic_per_cm": {"r²SCAN+rVV10": 951, "rev-vdW-DF2": 928, "PBEsol": 934}, "harmonic_with_D_per_cm": 729}, {"assignment": "rock of NH₂ on Si", "at": "N94 N97 N103", "share_percent": 49, "mixed_with": "motion of the slab's own bonds (31%); Si–N stretch of NH₂ on Si (16%)", "modes": 4, "harmonic_per_cm": {"r²SCAN+rVV10": 865, "rev-vdW-DF2": 848, "PBEsol": 849}, "range_per_cm": [856, 896], "harmonic_with_D_per_cm": 709}, {"assignment": "Si–N stretch of NH₂ on Si", "at": "N91 N97 N103", "share_percent": 65, "mixed_with": "motion of the slab's own bonds (19%)", "modes": 4, "harmonic_per_cm": {"r²SCAN+rVV10": 791, "rev-vdW-DF2": 768, "PBEsol": 781}, "range_per_cm": [770, 839], "by_field_per_cm": {"normal": 810, "in_plane": 789}, "harmonic_with_D_per_cm": 727, "bond_Å": {"r²SCAN+rVV10": 1.731, "rev-vdW-DF2": 1.745, "PBEsol": 1.741}, "force_constant_eV_per_Å2": 19.8}, {"assignment": "wag of NH₂ on Si", "at": "N103", "modes": 1, "harmonic_per_cm": {"r²SCAN+rVV10": 670, "rev-vdW-DF2": 661, "PBEsol": 665}}], "strongest_left_out_for_their_coupling": ["torsion of NH₂ on Si", "wag of NH₂ on Si"], "agreement": "rev-vdW-DF2's wavenumbers lie a mean 2.7% below r²SCAN+rVV10's, and it agrees on the order of 24 of 24 pairs of bands 20 to 200 cm⁻¹ apart. PBEsol's wavenumbers lie a mean 2.4% below r²SCAN+rVV10's, and it agrees on the order of 14 of 14 pairs of bands 20 to 200 cm⁻¹ apart.", "positions_Å": "Si61 9.43 2.77 11.02; Si62 6.45 1.77 11.29; Si63 12.20 4.26 11.15; N66 12.95 2.69 11.33; Si71 12.00 1.40 11.97; N91 9.00 3.20 12.66; H92 8.55 2.44 13.16; H93 9.85 3.43 13.17; N94 6.19 2.86 12.59; H95 5.35 2.80 13.14; H96 6.90 3.48 12.94; N97 12.35 4.98 12.70; H98 12.03 5.93 12.81; H99 12.09 4.40 13.50; N103 11.51 1.82 13.58; H104 12.27 1.72 14.25; H105 10.73 1.27 13.92"}, "after_the_step": {"moving_atoms": "HfSi₅N₅H₇Cl₃", "modes_given": "24 of 63", "bands": [{"assignment": "antisymmetric N–H stretch of hydrogen-bonded NH₂ on Si", "at": "N94", "modes": 1, "harmonic_per_cm": {"r²SCAN+rVV10": 3622, "rev-vdW-DF2": 3499, "PBEsol": 3481}, "with_anharmonicity_per_cm": 3458, "harmonic_with_D_per_cm": 2670, "bond_Å": {"r²SCAN+rVV10": 1.007, "rev-vdW-DF2": 1.017, "PBEsol": 1.021}, "force_constant_eV_per_Å2": 42.7, "hydrogen_bond": "2.19 Å from H to N"}, {"assignment": "antisymmetric N–H stretch of weakly hydrogen-bonded NH₂ on Si", "at": "N91", "modes": 1, "harmonic_per_cm": {"r²SCAN+rVV10": 3576, "rev-vdW-DF2": 3462, "PBEsol": 3474}, "with_anharmonicity_per_cm": 3414, "harmonic_with_D_per_cm": 2636, "normal_intensity_km_per_mol": {"r²SCAN+rVV10": 0.0, "rev-vdW-DF2": 0.0, "PBEsol": 0.1}, "bond_Å": {"r²SCAN+rVV10": 1.011, "rev-vdW-DF2": 1.022, "PBEsol": 1.023}, "force_constant_eV_per_Å2": 41.6}, {"assignment": "N–H stretch of NH on Hf and Si", "at": "N97", "modes": 1, "harmonic_per_cm": {"r²SCAN+rVV10": 3542, "rev-vdW-DF2": 3431, "PBEsol": 3456}, "with_anharmonicity_per_cm": 3384, "harmonic_with_D_per_cm": 2590, "normal_intensity_km_per_mol": {"r²SCAN+rVV10": 1.6, "rev-vdW-DF2": 2.0, "PBEsol": 1.8}, "bond_Å": {"r²SCAN+rVV10": 1.013, "rev-vdW-DF2": 1.023, "PBEsol": 1.023}, "force_constant_eV_per_Å2": 42.0}, {"assignment": "antisymmetric N–H stretch of weakly hydrogen-bonded NH₂ on Hf and Si", "at": "N103", "modes": 1, "harmonic_per_cm": {"r²SCAN+rVV10": 3531, "rev-vdW-DF2": 3427, "PBEsol": 3443}, "with_anharmonicity_per_cm": 3373, "harmonic_with_D_per_cm": 2600, "bond_Å": {"r²SCAN+rVV10": 1.016, "rev-vdW-DF2": 1.026, "PBEsol": 1.027}, "force_constant_eV_per_Å2": 40.1, "hydrogen_bond": "2.32 Å from H to N"}, {"assignment": "symmetric N–H stretch of hydrogen-bonded NH₂ on Si", "at": "N94", "modes": 1, "harmonic_per_cm": {"r²SCAN+rVV10": 3494, "rev-vdW-DF2": 3375, "PBEsol": 3338}, "with_anharmonicity_per_cm": 3325, "harmonic_with_D_per_cm": 2530, "bond_Å": {"r²SCAN+rVV10": 1.01, "rev-vdW-DF2": 1.021, "PBEsol": 1.025}, "force_constant_eV_per_Å2": 41.6, "hydrogen_bond": "2.31 Å from H to Cl"}, {"assignment": "symmetric N–H stretch of weakly hydrogen-bonded NH₂ on Hf and Si", "at": "N103", "share_percent": 76, "mixed_with": "symmetric N–H stretch of weakly hydrogen-bonded NH₂ on Si (24%)", "modes": 1, "harmonic_per_cm": {"r²SCAN+rVV10": 3452, "rev-vdW-DF2": 3350, "PBEsol": 3358}, "with_anharmonicity_per_cm": 3292, "harmonic_with_D_per_cm": 2496, "normal_intensity_km_per_mol": {"r²SCAN+rVV10": 0.0, "rev-vdW-DF2": 1.1, "PBEsol": 1.1}, "bond_Å": {"r²SCAN+rVV10": 1.016, "rev-vdW-DF2": 1.026, "PBEsol": 1.027}, "force_constant_eV_per_Å2": 40.2, "hydrogen_bond": "2.32 Å from H to N"}, {"assignment": "symmetric N–H stretch of weakly hydrogen-bonded NH₂ on Si", "at": "N91", "share_percent": 75, "mixed_with": "symmetric N–H stretch of weakly hydrogen-bonded NH₂ on Hf and Si (25%)", "modes": 1, "harmonic_per_cm": {"r²SCAN+rVV10": 3445, "rev-vdW-DF2": 3325, "PBEsol": 3314}, "with_anharmonicity_per_cm": 3280, "harmonic_with_D_per_cm": 2493, "bond_Å": {"r²SCAN+rVV10": 1.014, "rev-vdW-DF2": 1.025, "PBEsol": 1.028}, "force_constant_eV_per_Å2": 40.7, "hydrogen_bond": "2.41 Å from H to N"}, {"assignment": "bend of NH on Hf and Si", "at": "N97", "share_percent": 47, "mixed_with": "Si–N stretch of NH on Hf and Si (17%); Hf–N stretch of NH on Hf and Si (16%)", "modes": 1, "harmonic_per_cm": {"r²SCAN+rVV10": 940, "rev-vdW-DF2": 921, "PBEsol": 910}}, {"assignment": "twist of NH₂ on Hf and Si", "at": "N103", "share_percent": 67, "modes": 1, "harmonic_per_cm": {"r²SCAN+rVV10": 932, "rev-vdW-DF2": 908, "PBEsol": 893}, "harmonic_with_D_per_cm": 711, "normal_intensity_km_per_mol": {"r²SCAN+rVV10": 0.0, "rev-vdW-DF2": 0.1, "PBEsol": 1.6}}, {"assignment": "Si–N stretch of NH₂ on Si", "at": "N94", "share_percent": 75, "mixed_with": "motion of the slab's own bonds (15%)", "modes": 1, "harmonic_per_cm": {"r²SCAN+rVV10": 914, "rev-vdW-DF2": 886, "PBEsol": 887}, "harmonic_with_D_per_cm": 858, "bond_Å": {"r²SCAN+rVV10": 1.689, "rev-vdW-DF2": 1.704, "PBEsol": 1.704}, "force_constant_eV_per_Å2": 24.8}, {"assignment": "rock of NH₂ on Si", "at": "N91", "share_percent": 49, "mixed_with": "wag of NH₂ on Hf and Si (24%)", "modes": 1, "harmonic_per_cm": {"r²SCAN+rVV10": 884, "rev-vdW-DF2": 865, "PBEsol": 863}}, {"assignment": "antisymmetric Si–N stretch of N on Hf and three Si", "at": "N66", "share_percent": 46, "modes": 2, "harmonic_per_cm": {"r²SCAN+rVV10": 874, "rev-vdW-DF2": 852, "PBEsol": 849}, "range_per_cm": [857, 878], "bond_Å": {"r²SCAN+rVV10": 1.777, "rev-vdW-DF2": 1.785, "PBEsol": 1.78}, "force_constant_eV_per_Å2": 12.0}, {"assignment": "Si–N stretch of NH on Hf and Si", "at": "N97", "share_percent": 53, "mixed_with": "bend of NH on Hf and Si (16%)", "modes": 1, "harmonic_per_cm": {"r²SCAN+rVV10": 873, "rev-vdW-DF2": 850, "PBEsol": 848}, "bond_Å": {"r²SCAN+rVV10": 1.704, "rev-vdW-DF2": 1.716, "PBEsol": 1.713}, "force_constant_eV_per_Å2": 20.9}, {"assignment": "rock of NH₂ on Si", "at": "N94", "share_percent": 44, "modes": 1, "harmonic_per_cm": {"r²SCAN+rVV10": 847, "PBEsol": 850}, "normal_intensity_km_per_mol": {"r²SCAN+rVV10": 0.9, "PBEsol": 4.8}}, {"assignment": "antisymmetric Si–N stretch of N on Hf and three Si", "at": "N66", "share_percent": 74, "modes": 1, "harmonic_per_cm": {"r²SCAN+rVV10": 816, "rev-vdW-DF2": 798, "PBEsol": 804}, "harmonic_with_D_per_cm": 831, "bond_Å": {"r²SCAN+rVV10": 1.789, "rev-vdW-DF2": 1.796, "PBEsol": 1.792}, "force_constant_eV_per_Å2": 10.8}, {"assignment": "Si–N stretch of NH₂ on Si", "at": "N91", "share_percent": 73, "modes": 1, "harmonic_per_cm": {"r²SCAN+rVV10": 809, "rev-vdW-DF2": 778, "PBEsol": 785}, "harmonic_with_D_per_cm": 774, "bond_Å": {"r²SCAN+rVV10": 1.729, "rev-vdW-DF2": 1.745, "PBEsol": 1.742}, "force_constant_eV_per_Å2": 19.8}, {"assignment": "Si–N stretch of NH₂ on Hf and Si", "at": "N103", "modes": 1, "harmonic_per_cm": {"r²SCAN+rVV10": 760, "rev-vdW-DF2": 736, "PBEsol": 746}, "harmonic_with_D_per_cm": 740, "bond_Å": {"r²SCAN+rVV10": 1.773, "rev-vdW-DF2": 1.786, "PBEsol": 1.779}, "force_constant_eV_per_Å2": 15.5}, {"assignment": "torsion of NH₂ on Si", "at": "N91 N94", "share_percent": 59, "mixed_with": "wag of NH₂ on Si (19%)", "coupling_percent": 5, "modes": 1, "harmonic_per_cm": {"r²SCAN+rVV10": 724, "rev-vdW-DF2": 704, "PBEsol": 712}, "harmonic_with_D_per_cm": 521, "normal_intensity_km_per_mol": {"r²SCAN+rVV10": 0.1, "rev-vdW-DF2": 0.4, "PBEsol": 0.6}}, {"assignment": "Hf–Cl stretch of Cl on Hf", "at": "Cl109", "share_percent": 48, "mixed_with": "Hf–N stretch of NH₂ on Hf and Si (30%)", "coupling_percent": 23, "modes": 1, "harmonic_per_cm": {"r²SCAN+rVV10": 373, "rev-vdW-DF2": 363, "PBEsol": 369}, "bond_Å": {"r²SCAN+rVV10": 2.341, "rev-vdW-DF2": 2.348, "PBEsol": 2.335}, "force_constant_eV_per_Å2": 13.2}, {"assignment": "antisymmetric Hf–Cl stretch of Cl on Hf", "at": "Cl109", "share_percent": 54, "mixed_with": "Hf–N stretch of NH₂ on Hf and Si (29%)", "coupling_percent": 22, "modes": 1, "harmonic_per_cm": {"r²SCAN+rVV10": 359, "rev-vdW-DF2": 349, "PBEsol": 353}, "harmonic_with_D_per_cm": 337, "bond_Å": {"r²SCAN+rVV10": 2.342, "rev-vdW-DF2": 2.349, "PBEsol": 2.336}, "force_constant_eV_per_Å2": 13.1}], "strongest_left_out_for_their_coupling": ["skeletal bend at Si on four N", "bend of NH on Hf and Si", "Hf–Cl stretch of Cl on Hf", "Hf–N stretch of NH on Hf and Si", "rock of NH₂ on Hf and Si", "wag of NH₂ on Si"], "agreement": "rev-vdW-DF2's wavenumbers lie a mean 2.9% below r²SCAN+rVV10's, and it agrees on the order of 56 of 56 pairs of bands 20 to 200 cm⁻¹ apart. PBEsol's wavenumbers lie a mean 2.7% below r²SCAN+rVV10's, and it agrees on the order of 63 of 66 pairs of bands 20 to 200 cm⁻¹ apart."}, "difference_spectrum": {"about": "r²SCAN+rVV10's harmonic spectrum of the moving groups alone, after the step less before, for a field along the normal, with Gaussian lines 20 cm⁻¹ wide at half height. These are its largest peaks above 1020 cm⁻¹ that come from the bands given, each as the km/mol of one line of the same height. A band that only shifts makes a loss beside a gain, though one of the two can be too low or too weak to be listed. Gases aren't included. Nor are any groups that were held, whose intensities can change by as much or more, as an adsorbate screens or turns them.", "peaks": [{"per_cm": 3622, "mostly": "antisymmetric N–H stretch of hydrogen-bonded NH₂ on Si"}, {"per_cm": 3600, "mostly": "antisymmetric N–H stretch of NH₂ on Si"}, {"per_cm": 3533, "mostly": "antisymmetric N–H stretch of weakly hydrogen-bonded NH₂ on Hf and Si"}, {"per_cm": 3494, "mostly": "symmetric N–H stretch of hydrogen-bonded NH₂ on Si"}, {"per_cm": 3471, "mostly": "symmetric N–H stretch of NH₂ on Si"}, {"per_cm": 3446, "mostly": "symmetric N–H stretch of weakly hydrogen-bonded NH₂ on Si"}, {"per_cm": 1572, "mostly": "scissor of NH₂ on Si"}, {"per_cm": 1538, "mostly": "scissor of NH₂ on Si"}], "held_groups": "By PBEsol's forces in fields of ±0.1 V/Å, and with each bond as a local mode, the held bonds' stretches' summed normal intensity goes from 96 to 98 km/mol for 7 N–H."}, "run_times": ["r²SCAN+rVV10 relaxation in VASP, after a rough warm-up in PBEsol (105 atoms): 476 s on 16 vCPUs (AMD EPYC).", "r²SCAN+rVV10 force constants and dipole derivatives by finite differences in VASP, after a rough warm-up in PBEsol, 9 runs (105 atoms): 1,301 to 6,047 s each on 16 vCPUs (AMD EPYC, Intel Xeon).", "rev-vdW-DF2 relaxation in VASP, after a rough warm-up in PBEsol, 2 runs (105 to 108 atoms): 634 to 1,399 s each on 16 vCPUs (AMD EPYC).", "rev-vdW-DF2 force constants and dipole derivatives by finite differences in VASP, after a rough warm-up in PBEsol, 12 runs (105 to 108 atoms): 443 to 5,272 s each on 16 vCPUs (AMD EPYC, Intel Xeon).", "PBEsol relaxation in VASP, after a rough warm-up in PBEsol, 2 runs (105 to 108 atoms): 319 to 641 s each on 16 vCPUs (AMD EPYC, Intel Xeon).", "PBEsol force constants and dipole derivatives by finite differences in VASP, after a rough warm-up in PBEsol, 12 runs (105 to 108 atoms): 316 to 4,260 s each on 16 vCPUs (AMD EPYC, Intel Xeon).", "PBEsol Born charges by perturbation theory in VASP, after a rough warm-up in PBEsol, 2 runs (105 to 108 atoms): 1,082 to 2,530 s each on 16 vCPUs (AMD EPYC).", "PBEsol forces in two fields along the normal in VASP, after a rough warm-up in PBEsol, 2 runs (105 to 108 atoms): 211 to 320 s each on 16 vCPUs (AMD EPYC).", "r²SCAN+rVV10 relaxation in VASP, after a rough warm-up in PBEsol (108 atoms): 1,427 s on 32 vCPUs (AMD EPYC).", "r²SCAN+rVV10 force constants and dipole derivatives by finite differences in VASP, after a rough warm-up in PBEsol, 3 runs (108 atoms): 5,514 to 8,232 s each on 32 vCPUs (AMD EPYC)."]}